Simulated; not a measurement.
{"formula": "NbS2", "space_group": "R-3m", "property": "Bader charges", "method": {"name": "r²SCAN+rVV10, with Bader's analysis of the density", "program": "our DFT code", "known_error": "In our tests on over 100 crystals, our DFT code's and VASP's mean charges of an element differed by 0.01 e in the median, and by about 0.3 e at most, in perchlorates, where our DFT code's match a calculation with all the electrons."}, "notes": ["A Bader charge is not an oxidation state: in a salt it's usually smaller, and in an alloy it also counts how the atoms share the space.", "Our own script averages the atoms' charges, and gives any maximum of the density on a bond between two like atoms of a non-metal or metalloid to those atoms.", "Electrons between the atoms, as in an electride, count as an atom's unless the density has a maximum there.", "The remaining notes are on the crystal's structure and ground state.", "A crystal with this formula and space group has been made, but this one began from another, predicted structure, and needn't have the same arrangement of atoms."], "caution": "The crystal's structure or ground state is in some doubt; see the notes after the results.", "structure": {"cell": {"a": 3.372, "c": 19.456}, "sites": [["Nb", "3a", 0, 0, 0], ["S", "6c", 0, 0, 0.4119]], "relaxed_in": "r²SCAN+rVV10", "starting_structure": "a calculated one from the Alexandria database"}, "values": {"mean_charges_e": {"Nb": 1.83, "S": -0.91}, "mean_basin_volumes_Å3": {"Nb": 12.1, "S": 25.9}}, "ground_state": {"method": "r²SCAN+rVV10", "program": "our DFT code", "energy_above_hull_meV_per_atom": 72, "magnetic_order": "none"}, "notes_on_the_results": {"notes": ["The remaining notes are on the crystal's structure and ground state.", "The crystal lies 72 meV per atom above another structure of this formula, one from the Materials Project in space group P6_3/mmc."]}, "run_times": {"this_property": ["Our DFT code, r²SCAN+rVV10 single point with Bader charges (3 atoms, 3,200 k-points): 13 s on 4 vCPUs (Intel Xeon)."]}}